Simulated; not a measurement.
{"formula": "YInO3", "space_group": "P6_3cm", "property": "Seebeck coefficient against doping and temperature", "of": {"carriers": "holes"}, "method": {"name": "Boltzmann equation at a constant relaxation time, on r²SCAN's bands with spin–orbit coupling", "program": "The DFT code and BoltzTraP2 26.3.1", "known_error": "In our only tests with gaps over 1 eV in r²SCAN, on three oxides and TiCoSb, whose gaps reach 2.2 eV, it fell short of all 14 measured coefficients, typically by a third. Our checks add no k-points between the lines that a note describes, so a value can occasionally be off by several times what they show, above all where many bands cross near an edge, as in a supercell."}, "notes": ["Each mass is that of one parabolic band with as many holes and the same conductivity or Seebeck coefficient.", "The values without an axis are for grains of all orientations side by side.", "While one sign of carrier conducts, the coefficient depends on how the relaxation time changes with energy, and not on its length. The second set of values has scattering in proportion to the density of states, which in doped crystals missed measurements by more, nearly always falling short, and sometimes had the wrong sign.", "Doping only moves the Fermi level in the static crystal's bands, which is crude at 10²¹ per cm³. Phonon drag and polarons are left out, and whether the crystal can be so doped or so heated isn't calculated.", "The remaining notes are on the crystal's structure and ground state.", "The gap in r²SCAN is typically 20 to 30% too narrow, by our tests."], "caution": "Some of these results are doubtful; see the notes after them.", "values": {"net_doping_per_cm3": [1e+18, 1e+19, 1e+20, 1e+21], "seebeck_coefficient_microvolt_per_K": {"300 K": [740, 541, 345, 166], "600 K": [816, 618, 420, 224], "900 K": [850, 652, 453, 255]}, "seebeck_coefficient_with_scattering_by_density_of_states_microvolt_per_K": {"300 K": [678, 480, 286, null], "600 K": [776, 578, 380, 190], "900 K": [820, 621, 423, 227]}, "seebeck_coefficient_by_axis_microvolt_per_K": {"a": {"300 K": [712, 514, 318, 144], "600 K": [805, 606, 409, 216], "900 K": [847, 648, 450, 254]}, "c": {"300 K": [762, 564, 367, null], "600 K": [824, 625, 427, 228], "900 K": [852, 653, 455, 256]}}, "conductivity_over_relaxation_time_1e18_per_ohm_m_s": {"300 K": [0.011, 0.11, 1.1, 9.9], "600 K": [0.0085, 0.085, 0.85, 8.1], "900 K": [0.0067, 0.067, 0.67, 6.4]}, "conductivity_over_relaxation_time_by_axis_1e18_per_ohm_m_s": {"a": {"300 K": [0.0076, 0.075, 0.73, 5.8], "600 K": [0.0049, 0.049, 0.48, 4.4], "900 K": [0.0037, 0.037, 0.37, 3.5]}, "c": {"300 K": [0.018, 0.18, 1.8, null], "600 K": [0.016, 0.16, 1.6, 15], "900 K": [0.013, 0.13, 1.3, 12]}}, "fermi_level_below_the_valence_band_top_eV": {"300 K": [-0.16, -0.1, -0.04, 0.03], "600 K": [-0.38, -0.26, -0.14, -0.01], "900 K": [-0.62, -0.44, -0.26, -0.07]}, "conductivity_mass_in_electron_masses": {"300 K": [2.5, 2.5, 2.6, 2.8], "600 K": [3.3, 3.3, 3.3, 3.5], "900 K": [4.2, 4.2, 4.2, 4.4]}, "seebeck_mass_in_electron_masses": {"300 K": [6.7, 6.7, 6.8, 7.1], "600 K": [6.1, 6.1, 6.1, 5.9], "900 K": [5.3, 5.3, 5.2, 5.1]}, "highest_power_factor_over_relaxation_time_1e10_W_per_m_K2_s": {"300 K": 27, "600 K": 40, "900 K": 42}, "doping_at_that_power_factor_per_cm3": {"300 K": 1e+21, "600 K": 1e+21, "900 K": 1e+21}, "seebeck_coefficient_at_that_power_factor_microvolt_per_K": {"300 K": 166, "600 K": 224, "900 K": 255}, "gap_of_these_bands_eV": 2.63}, "structure": {"cell": {"a": 6.288, "c": 12.27}, "sites": [["Y", "2a", 0, 0, 0], ["Y", "4b", "1/3", "2/3", 0.0356], ["In", "6c", 0.3334, 0, 0.2702], ["O", "2a", 0, 0, 0.3022], ["O", "4b", "1/3", "2/3", 0.2422], ["O", "6c", 0.3059, 0, 0.0991], ["O", "6c", 0.3622, 0, 0.4397]], "relaxed_in": "r²SCAN", "starting_structure": "a measured one from the Crystallography Open Database"}, "ground_state": {"method": "r²SCAN", "program": "dft", "energy_above_hull_meV_per_atom": 4, "magnetic_order": "none"}, "notes_on_the_results": {"notes": ["The bands have a gap of 2.63 eV, against a gap of 2.64 eV without spin–orbit coupling.", "The sums count the calculated bands' states within 1.2 eV of the band edges, with BoltzTraP2's limit on the Fermi function's argument (fd._FD_XMAX) set to 60. For the second set, our script finds the mean squared velocity at each energy in bins of 0.005 meV, on up to eight randomly shifted k-meshes.", "BoltzTraP2 interpolated the bands from 140 k-points that symmetry leaves distinct, and misses further points near the edges by about 3 meV. The crystal's lattice planes lie up to 12.3 Å apart, so each k-point near a band edge was put on a line of 12 across the zone, at right angles to those planes. As a check, the sums were repeated with lines of half as many, and with a Fourier series that is smoother from one line to the next, each time with other random shifts. That changes the given tables of Seebeck coefficients and conductivities by 5% or less, with a coefficient's size taken as at least 86 μV/K and at most 500. Any that it changes by over 5%, or doesn't give, is null, as is an axis's coefficient wherever its conductivity is. So is any mass or power factor that rests on one, or itself changes by over 10%, or whose best doping isn't settled.", "The highest power factor is sought among the dopings of 10¹⁷ to 10²¹ per cm³ that give the coefficient the carriers' own sign, and leave the Fermi level within 0.5 eV of the gap. At 300, 600 and 900 K it is still rising at one of those limits.", "The remaining notes are on the crystal's structure and ground state.", "Learned potentials relaxed some other structures of this formula and put them higher, and DFT didn't calculate them, so one may still be lower."]}, "run_times": {"this_property": ["r²SCAN+SOC single point with band energies (30 atoms, 32 k-points, bands at 14 k-points): 2.0 min on 4 vCPUs (Intel Xeon 6975P-C).", "r²SCAN+SOC single point with band energies, 2 runs (30 atoms, 32 k-points): 91 s (bands at 84 k-points) and 1.9 min (bands at 78 k-points) on 16 vCPUs (Intel Xeon).", "r²SCAN+SOC single point with band energies (30 atoms, 32 k-points, bands at 6 k-points): 3 s on one H100 GPU.", "BoltzTraP2, band interpolation and Boltzmann transport, 3 runs (30 atoms, 44 bands): from 40 s (140 irreducible k-points) to 47 s (86 irreducible k-points) on 4 vCPUs (AMD EPYC), summing to 2.1 min.", "Together these used 71 vCPU-minutes and 3 s of an H100."]}}